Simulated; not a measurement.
{"formula": "CsRbCoCl4", "space_group": "P2_1/m", "property": "magnetic ordering temperature, exchange couplings and magnons", "method": {"name": "r²SCAN+U+rVV10 (U = 2.3 eV on Co) fit to collinear orders' energies, with a classical Monte Carlo", "program": "The DFT code and UppASD 6.0.2", "known_error": "On oxides and fluorides with a U it was mostly too low, and came within a quarter of the measured ordering temperature for 7 of 9 in our first test but only 1 of 11 in a second, where it gave 0.1 to 2 times the measured one, and it was far too high for a ferromagnetic iodide."}, "notes": ["These values belong to the calculated collinear order, which may well not be the real one, and another order would have others.", "The couplings are from the energies of collinear orders, with the relaxed crystal held. 15 runs were made, in cells of up to 28 atoms. The k-meshes have 12 to 24 points.", "The Curie–Weiss temperature is much rougher than an ordering temperature, and can have the wrong sign where couplings compete.", "A coupling's neighbours are the number of such pairs that an atom of its first site has, on average.", "With the same couplings, quantum spins S would have mean-field and Curie–Weiss temperatures (S + 1)/S times as large as these classical ones.", "With a U the couplings and magnons may still be too strong. Classical spins order too low, which can hide that in the temperature.", "The remaining notes are on the crystal's structure and ground state.", "In our tests on five chlorides and bromides, the gap in r²SCAN with a U was up to 1.5 eV too narrow.", "r²SCAN+U+rVV10 can choose the wrong magnetic order, or give one to a crystal that really has none."], "caution": "Some of these results are doubtful; see the notes after them.", "structure": {"cell": {"a": 6.55, "b": 7.117, "c": 9.898, "beta": 111.99}, "sites": [["Cs", "2e", 0.1432, 0.25, 0.3984], ["Rb", "2e", 0.3042, 0.25, 0.9752], ["Co", "2e", 0.6673, 0.25, 0.7775], ["Cl", "2e", 0.8416, 0.25, 0.027], ["Cl", "2e", 0.9033, 0.25, 0.6602], ["Cl", "4f", 0.4492, -0.0072, 0.7204]], "relaxed_in": "r²SCAN+U+rVV10 (U = 2.3 eV on Co)", "starting_structure": "a calculated one from the Alexandria database"}, "values": {"neel_temperature_K": null, "mean_field_temperature_K": null, "curie_weiss_temperature_K": -4.4, "model_keeps_the_order": null, "magnon_bandwidth_meV": null, "mean_spins_with_what_they_induce_μB": {"Co": 3.0}, "chief_couplings": [{"pair": "Co–Co", "distance_Å": 6.22, "neighbours": 2, "spins": "half opposed", "J_meV": -0.04}, {"pair": "Co–Co", "distance_Å": 6.64, "neighbours": 2, "spins": "half opposed", "J_meV": -0.11}, {"pair": "Co–Co", "distance_Å": 7.12, "neighbours": 2, "spins": "opposed", "J_meV": -0.42}]}, "ground_state": {"method": "r²SCAN+U+rVV10", "program": "dft", "energy_above_hull_meV_per_atom": 8, "magnetic_order": "antiferromagnetic"}, "notes_on_the_results": {"notes": ["They are fitted to E = −Σ J e·e over pairs of unit vectors, so a positive J favours parallel spins. There are 6 couplings, out to 8.9 Å, which take in those of longer bonds. Of the couplings, 3 are too small to tell from none, and taken as none. The fit misses the energies by 0.00 meV per spin, where those energies span 1.0 meV per spin.", "All of one atom's couplings add up to: Co +0.84 meV. In such a sum each counts as positive where it favours this order. In the model, parallel spins lie 1.00 meV per spin above this order, with the structure held.", "Cooled in UppASD, the model ends in a spiral or canted state, 0.01 meV per spin below this order. That gain is 1.6% of the cooled state's energy. In that state the Co–Co pairs at 6.64 Å that are parallel in this order have a mean cosine of −0.14, and the Co–Co pairs at 6.64 Å that are opposed in this order have a mean cosine of −0.04. The gain is under twice what the fit misses its own energies by, so it doesn't show which state is really lower.", "In a classical Monte Carlo (UppASD) the cooled state orders at 0.34 K, against 3.3 K in mean field. Since that state isn't the collinear order that was calculated, neither of its temperatures is given as a value. In two directions or three the order has next to no stiffness against a slow twist, since its couplings are weak there, or cancel. The Monte Carlo's figure then rests on what little holds the order together, and on the shape of the sample that was simulated, so it isn't given as a value. Whether and where the real crystal orders would also depend on quantum fluctuations and on the anisotropy, which is left out."]}, "run_times": {"this_property": ["r²SCAN+U+rVV10 single point, 13 runs (28 atoms, 12 k-points, spin-polarised): 8 to 24 s each on 16 vCPUs, summing to 3.4 min.", "r²SCAN+U+rVV10 single point, 2 runs (14 atoms, 24 k-points, spin-polarised): 14 to 47 s each on 4 vCPUs.", "UppASD, classical Heisenberg Monte Carlo temperature scan with the model's ground state (4 spins and 12 couplings per cell, supercells of some thousands of spins): 59 s on 16 vCPUs (AMD EPYC).", "Together these used 75 vCPU-minutes."]}}